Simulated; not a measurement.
{"formula": "Tl2Hg3S4", "space_group": "C2/c", "property": "an insulator's gap by self-consistent GW, with excitons in the screening", "method": {"name": "QSGW with the vertex, starting from the crystal as relaxed in r²SCAN+rVV10", "program": "VASP 6.6.1; our DFT code", "as_run": ["QSGW with the vertex, by VASP on top of our DFT code's G₀W₀, on the structure that r²SCAN+rVV10 relaxed in our DFT code, without spin–orbit coupling or phonons. Starting from HSE06, the levels and orbitals are iterated in both G and the screening, first plainly and then with the attraction between electrons and holes in the screening."], "by_quantity": ["band gap, least direct gap: QSGW with the vertex"], "in_general": "Quasiparticle self-consistent GW, with a vertex that adds the attraction between electrons and holes to its screening, and so removes most of plain QSGW's excess. A like method missed measured gaps by 0.3 eV on average over 101 crystals (Großmann and colleagues, 2025). Spin–orbit coupling and phonons, which both narrow gaps, are left out. Our DFT code calculates the first step and VASP the further cycles. Our own scripts extrapolate the first step in plane waves and k-points, add the cycles' change, corrected for their coarse mesh, and interpolate onto denser bands.", "caveats": ["The vertex's step is from 3 k-points, with 86 filled bands and 38 empty ones. The numerical error is about ±0.18 eV, its largest part from the vertex's bands and cycles."]}, "notes": ["QSGW with the vertex, by VASP on top of our DFT code's G₀W₀, on the structure that r²SCAN+rVV10 relaxed in our DFT code, without spin–orbit coupling or phonons. Starting from HSE06, the levels and orbitals are iterated in both G and the screening, first plainly and then with the attraction between electrons and holes in the screening.", "The attraction between electrons and holes makes the electrons screen more strongly, and that is what narrows the gap."], "structure": {"cell": {"a": 11.538, "b": 6.734, "c": 12.999, "beta": 114.91}, "sites": [["Tl", "8f", 0.1744, 0.0786, 0.0499], ["Hg", "4e", 0, 0.125, 0.25], ["Hg", "8f", 0.059, 0.3869, 0.6527], ["S", "8f", 0.0888, 0.3516, 0.4265], ["S", "8f", 0.1804, 0.1117, 0.7556]], "relaxed_in": "r²SCAN+rVV10", "starting_structure": "a measured one from the Crystallography Open Database"}, "values": {"band_gap_by_QSGW_with_the_vertex_in_eV": 2.57, "least_direct_gap_by_QSGW_with_the_vertex_in_eV": 2.75}, "notes_on_the_results": {"notes": ["Band gap by QSGW with the vertex: 2.57 eV, indirect, from a point near k = (0.73, 0.4, −0.24) to Γ. The least direct gap is 2.75 eV, at the zone-boundary point k = (0.5, 0.5, 0). Here k is in the reciprocal axes of the conventional cell.", "Between the two edge states HSE06 gives a gap of 2.32 eV, one step of GW from it gives 2.68, QSGW gives 2.74 and QSGW with the vertex gives 2.57.", "Spin–orbit coupling changes r²SCAN's gap by under 0.02 eV, which isn't included."], "on_the_method": {"uncertainty_of_the_calculation": {"band gap": "0.18 eV"}}}, "run_times": {"this_calculation": ["Our DFT code, G₀W₀@HSE06 quasiparticle energies with their ground state (18 atoms, 4 k-points, 1,150 bands, 100 eV screening cutoff): 56 s on 4 vCPUs (AMD EPYC).", "Our DFT code, G₀W₀@HSE06 quasiparticle energies with their ground state (18 atoms, 15 k-points, 1,150 bands, 100 eV screening cutoff): 49 s on 60 vCPUs (AMD EPYC).", "Our DFT code, G₀W₀@r²SCAN quasiparticle energies with their ground state, 2 runs (18 atoms, 3 k-points): 16 s (1,150 bands, 100 eV screening cutoff) and 30 s (1,245 bands, 105 eV screening cutoff) on 4 vCPUs (AMD EPYC).", "Our DFT code, G₀W₀@r²SCAN quasiparticle energies with their ground state (18 atoms, 3 k-points, 2,330 bands, 165 eV screening cutoff): 30 s on 16 vCPUs (AMD EPYC).", "Our DFT code, G₀W₀@r²SCAN quasiparticle energies with their ground state (18 atoms, 3 k-points, 4,486 bands, 260 eV screening cutoff): 81 s on 60 vCPUs (AMD EPYC).", "Our DFT code, r²SCAN+rVV10 single point with band energies (18 atoms, 24 k-points, bands at 4 k-points): 7 s on 4 vCPUs (AMD EPYC).", "Our DFT code, r²SCAN single point, 2 runs (18 atoms): 11 s (24 k-points) and 25 s (96 k-points) on 4 vCPUs (Intel Xeon 6975P-C).", "Our DFT code, r²SCAN single point with band energies, 5 runs (18 atoms, 24 k-points): from 7 s (bands at 2 k-points) to 27 s (bands at 17 k-points) on 4 vCPUs, summing to 96 s.", "Our DFT code, r²SCAN+SOC single point with band energies (18 atoms, 24 k-points, with a search for the band edges over many further k-points): 4 s on one H100 GPU."]}}